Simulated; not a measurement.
{"formula": "MgPdPt", "space_group": "P6_3/mmc", "property": "orbital make-up of the electronic states", "method": {"name": "r²SCAN, with Löwdin's projections of the states", "program": "our DFT code", "known_error": "In our tests on 61 crystals, our DFT code and VASP agreed within 0.05 eV on a centre and 1 point on a share nine times in ten, but another choice of orbitals often changes a share by 10 to 60% of itself, and typically moves a centre by 0.1 eV, or by 0.3 for an early metal's d and 0.7 for a metal's p."}, "notes": ["Our DFT code projects the states on free atoms' orbitals, made orthogonal by Löwdin's method, and our own script averages over energy, so counts and shares are approximate.", "A shell's centre is the mean energy of the middle 80% of its filled states, over all its element's atoms, and its marks are the means around their 10% and 90% points. Its count includes its share of the bonds, so a formally empty shell has one too.", "Energies are from the Fermi level, and states are counted down to −12 eV. A shell may have gaps between its marks, so its centre is a mean and needn't be a level. Weight in a distant band can pull a mark far out, and the centre too.", "Densities of states are of both spins, and are converged to about 5%, except beside narrow peaks and in dips. Those at the Fermi level are averaged over about 0.1 eV, so beside a steep edge they take in its tail.", "The rest of the states lies in shells that aren't named, such as most elements' outer s, or in no orbital, as between the atoms. Most metals' empty p shells aren't projected on, so their neighbours' counts and shares take in part of that weight.", "These states are calculated without spin–orbit coupling, which would split Pt 5d."], "values": {"filled_shells": {"Pd 4d": {"electrons_per_atom": 9.6, "centre_eV": -2.9, "lower_mark_eV": -4.7, "upper_mark_eV": -1.2}, "Pt 5d": {"electrons_per_atom": 9.3, "centre_eV": -2.81, "lower_mark_eV": -4.9, "upper_mark_eV": -0.8}}, "states_at_the_fermi_level_per_eV_per_atom": 0.56, "mean_states_per_eV_per_atom_in_ranges_from_the_fermi_level": {"−1.5 to 0 eV": 0.97, "−0.3 to 0 eV": 0.49, "0 to 0.3 eV": 0.45, "0 to 1.5 eV": 0.3}, "shares_at_the_fermi_level_percent": {"Pt 5d": 38, "Pd 4d": 23, "the rest": 39}, "states_at_the_fermi_level_per_eV_per_atom_of_its_element": {"Pd 4d": 0.39, "Pt 5d": 0.64}}, "structure": {"cell": {"a": 4.436, "c": 5.405}, "sites": [["Mg", "2c", "1/3", "2/3", 0.25], ["Pd", "2d", "1/3", "2/3", 0.75], ["Pt", "2a", 0, 0, 0]], "relaxed_in": "r²SCAN", "starting_structure": "a calculated one from the Alexandria database"}, "ground_state": {"method": "r²SCAN", "program": "our DFT code", "energy_above_hull_meV_per_atom": 57, "magnetic_order": "none"}, "notes_on_the_results": {"notes": ["Within 1.5 eV of the Fermi level the density of states, per eV and atom and averaged over about 0.1 eV, is highest (1.67) at −1.30 eV. Within 1.5 eV of the Fermi level it is lowest (0.20) at +1.25 eV."]}, "run_times": {"this_property": ["Our DFT code, r²SCAN single point with density of states (6 atoms, 567 k-points, 3,468-point k-mesh for the density of states): 41 s on 4 vCPUs (Intel Xeon)."]}}